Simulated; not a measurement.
{"formula": "MgNiPt2", "space_group": "Cmmm", "property": "orbital make-up of the electronic states", "method": {"name": "r²SCAN, with Löwdin's projections of the states", "program": "our DFT code", "known_error": "In our tests on 61 crystals, our DFT code and VASP agreed within 0.05 eV on a centre and 1 point on a share nine times in ten, but another choice of orbitals often changes a share by 10 to 60% of itself, and typically moves a centre by 0.1 eV, or by 0.3 for an early metal's d and 0.7 for a metal's p."}, "notes": ["Our DFT code projects the states on free atoms' orbitals, made orthogonal by Löwdin's method, and our own script averages over energy, so counts and shares are approximate.", "A shell's centre is the mean energy of the middle 80% of its filled states, over all its element's atoms, and its marks are the means around their 10% and 90% points. Its count includes its share of the bonds, so a formally empty shell has one too.", "Energies are from the Fermi level, and states are counted down to −12 eV. A shell may have gaps between its marks, so its centre is a mean and needn't be a level. Weight in a distant band can pull a mark far out, and the centre too.", "Densities of states are of both spins, and are converged to about 5%, except beside narrow peaks and in dips. Those at the Fermi level are averaged over about 0.1 eV, so beside a steep edge they take in its tail.", "The rest of the states lies in shells that aren't named, such as most elements' outer s, or in no orbital, as between the atoms. Most metals' empty p shells aren't projected on, so their neighbours' counts and shares take in part of that weight.", "These states are calculated without spin–orbit coupling, which would split Pt 5d.", "The remaining notes are on the crystal's structure and ground state.", "r²SCAN can give a metal moments that are too large, or that the real one lacks, and can choose the wrong order."], "caution": "The crystal's structure or ground state is in some doubt; see the notes after the results.", "structure": {"cell": {"a": 5.598, "b": 7.122, "c": 2.831}, "sites": [["Mg", "2a", 0, 0, 0], ["Ni", "2b", 0.5, 0, 0], ["Pt", "4f", 0.25, 0.25, 0.5]], "relaxed_in": "r²SCAN", "starting_structure": "a calculated one from the Alexandria database"}, "values": {"filled_shells": {"Ni 3d": {"electrons_per_atom": 8.7, "centre_eV": -1.8, "lower_mark_eV": -4.0, "upper_mark_eV": -0.5}, "Pt 5d": {"electrons_per_atom": 9.2, "centre_eV": -3.43, "lower_mark_eV": -5.4, "upper_mark_eV": -1.3}}, "states_at_the_fermi_level_per_eV_per_atom": 0.59, "mean_states_per_eV_per_atom_in_ranges_from_the_fermi_level": {"−1.5 to 0 eV": 1.16, "−0.3 to 0 eV": 0.64, "0 to 0.3 eV": 0.6, "0 to 1.5 eV": 0.39}, "shares_at_the_fermi_level_percent": {"Ni 3d": 49, "Pt 5d": 30, "the rest": 20}, "states_at_the_fermi_level_per_eV_per_atom_of_its_element": {"Ni 3d": 1.16, "Pt 5d": 0.36}}, "ground_state": {"method": "r²SCAN", "program": "our DFT code", "energy_above_hull_meV_per_atom": 41, "magnetic_order": "ferromagnetic", "kind_of_order_is_decided_in_this_method": false}, "notes_on_the_results": {"notes": ["Within 1.5 eV of the Fermi level the density of states, per eV and atom and averaged over about 0.1 eV, is highest (1.67) at −1.40 eV. Within 1.5 eV of the Fermi level it is lowest (0.25) at +1.40 eV.", "The remaining notes are on the crystal's structure and ground state.", "The magnetic order is undecided, since the lowest states are too close to rank with confidence."]}, "run_times": {"this_property": ["Our DFT code, r²SCAN single point with density of states (4 atoms, 832 k-points, 5,175-point k-mesh for the density of states, spin-polarised): 34 s on 16 vCPUs (Intel Xeon)."]}}